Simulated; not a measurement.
{"formula": "CaSc2HfO6", "space_group": "R3", "property": "relaxed structure and formation energy", "method": {"name": "r²SCAN", "program": "dft", "known_error": "On oxides and halides in our tests, it missed measured formation enthalpies by 0.07 eV per atom and volumes by 1% on average. Its competing phases and elements may have used any of our builds. Put on one zero, their energies agreed within 0.13 meV per atom in nine of ten, but about one magnetic run in fifty ended in another state."}, "notes": ["A learned potential took the relaxation's first steps, and DFT finished it. No distortion of lower symmetry was looked for, except any that an order of spins or orbitals brings, so the crystal may be unstable against one.", "The values with spin–orbit coupling rest on a further run, with no atom moved. All the others leave it out.", "The hull is built from a list of measured and predicted phases of these elements, in the same method. Most of those were relaxed by a learned potential and then loosely by DFT, which in a few left the potential's cell as it was.", "In our tests the cohesive energies of 22 transition metals missed by 0.4 eV per atom on average, and a compound carries its elements' errors in proportion.", "A label such as Sc1 counts that element's sites, in the structure's order.", "The formation energy is relative to fcc Ca, hcp Sc (ferromagnetic in r²SCAN, unlike the real metal; the moments lower that metal by about 40 meV per Sc atom), hcp Hf and O₂ molecules.", "Our list of phases has no other structure of this formula, so none was compared.", "The gap in r²SCAN is typically 20 to 30% too narrow, by our tests."], "structure": {"cell": {"a": 5.46, "c": 14.464}, "sites": [["Ca", "3a", 0, 0, 0], ["Sc", "3a", 0, 0, 0.2195], ["Sc", "3a", 0, 0, 0.7226], ["Hf", "3a", 0, 0, 0.5134], ["O", "9b", 0.02, 0.3501, 0.7888], ["O", "9b", 0.0764, 0.712, 0.2829]], "relaxed_in": "r²SCAN", "before_relaxation": {"source": "a calculated one from the Alexandria database", "space_group": "R3", "cell": {"a": 5.495, "c": 14.603}, "sites": [["Ca", "3a", 0, 0, 0], ["Sc", "3a", 0, 0, 0.2193], ["Sc", "3a", 0, 0, 0.7227], ["Hf", "3a", 0, 0, 0.5138], ["O", "9b", 0.0178, 0.3493, 0.7886], ["O", "9b", 0.076, 0.7114, 0.2823]]}}, "values": {"formation_energy_eV_per_atom": -3.707, "energy_above_hull_meV_per_atom": 49, "cohesive_energy_eV_per_atom": 7.06, "band_gap_eV": 5.07, "gap_is_direct": false, "least_direct_gap_eV": 5.13, "density_g_per_cm3": 5.4, "volume_Å3_per_atom": 12.45, "magnetic_order": "none", "formation_energy_with_spin_orbit_eV_per_atom": -3.705, "band_gap_with_spin_orbit_eV": 5.04, "least_direct_gap_with_spin_orbit_eV": 5.11, "dimensions_of_bonding": 3, "is_polar": true, "nearest_neighbours_Å": {"Sc–O": 2.04, "Hf–O": 2.06, "Ca–O": 2.28}, "neighbours": {"Ca": "6 O (3 at 2.28 and 3 at 2.47 Å) [CaO₆ octahedron, angles 74 to 110°]", "Sc1": "6 O (3 at 2.04 and 3 at 2.22 Å) [ScO₆ octahedron, angles 80 to 101°]", "Sc2": "6 O (3 at 2.09 and 3 at 2.18 Å) [ScO₆ octahedron, angles 76 to 101°]", "Hf": "6 O (3 at 2.06 and 3 at 2.14 Å) [HfO₆ octahedron, angles 77 to 105°]", "O1": "1 Hf at 2.06 Å, 2 Sc at 2.09 and 2.22 Å and 1 Ca at 2.47 Å", "O2": "2 Sc at 2.04 and 2.18 Å, 1 Hf at 2.14 Å and 1 Ca at 2.28 Å"}, "shortest_distances_of_other_pairs_Å": {"Sc–Hf": 3.02, "Ca–Sc": 3.18, "Ca–Hf": 3.85, "Sc–Sc": 3.94}, "lowest_mixture_of_other_formulas": [{"formula": "Sc2O3", "space_group": "Ia-3", "share_of_atoms": 0.5, "formation_energy_eV_per_atom": -3.857, "structure_is_from": "the Materials Project"}, {"formula": "CaHfO3", "space_group": "Pnma", "share_of_atoms": 0.5, "formation_energy_eV_per_atom": -3.654, "structure_is_from": "the Materials Project"}], "energy_above_that_mixture_meV_per_atom": 49}, "notes_on_the_results": {"notes": ["Through its 6 O, Ca shares a face with 1 Sc, edges with 3 Sc, and corners with 3 Sc and 6 Hf. Through its 6 O, Sc1 shares a face with 1 Ca, edges with 3 Hf, and corners with 3 Ca and 6 Sc (Sc–O–Sc 132 to 143°). Through its 6 O, Sc2 shares a face with 1 Hf, edges with 3 Ca, and corners with 6 Sc (Sc–O–Sc 132 to 143°) and 3 Hf. Through its 6 O, Hf shares a face with 1 Sc, edges with 3 Sc, and corners with 6 Ca and 3 Sc.", "No moments survive from a start with parallel spins.", "The band gap is indirect, from the zone-boundary point k = (0.5, 0, 0.5) to a point near k = (0.19, 0.36, 0). The least direct gap lies at a point near k = (0.5, −0.08, 0.33). Here k is in the reciprocal axes of the conventional cell."]}, "run_times": {"relaxation_and_ground_state": ["The learned potential PET-MAD, first guess at the structure, which DFT may not use (10 atoms): 14 s on 4 vCPUs (AMD EPYC).", "r²SCAN single point, 3 runs (10 atoms): from 6 s (4×4×4 k-mesh) to 14 s (7×7×7 k-mesh) on 4 vCPUs (AMD EPYC), summing to 31 s.", "r²SCAN relaxation (10 atoms, 98 k-points, 5 steps): 11 s on 4 vCPUs (AMD EPYC).", "r²SCAN single point with band energies, 2 runs (10 atoms, 98 k-points): 12 s (bands at 48 k-points) and 15 s (bands at 90 k-points) on 4 vCPUs (AMD EPYC).", "r²SCAN+SOC single point with band energies (10 atoms, 4×4×4 k-mesh, bands at 12 k-points): 8 s on 16 vCPUs (AMD EPYC).", "Together these used 7.7 vCPU-minutes."]}}